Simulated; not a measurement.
{"formula": "SiO2", "space_group": "C2/m", "property": "band gap", "method": {"name": "HSE06, without phonons or spin–orbit coupling, but for the values that name the coupling", "program": "dft"}, "notes": ["The remaining notes are on the crystal's structure and ground state.", "A real form can lie above another if it is made at high pressure or temperature. DFT can also misrank two forms, as r²SCAN puts rutile above anatase, and hcp Co above bcc."], "caution": "The crystal's structure or ground state is in some doubt; see the notes after the results.", "structure": {"cell": {"a": 18.711, "b": 13.549, "c": 7.631, "beta": 101.29}, "sites": [["Si", "8j", 0.0147, 0.1123, 0.8006], ["Si", "8j", 0.1449, 0.1151, 0.3991], ["Si", "8j", 0.1625, 0.2044, 0.7686], ["Si", "8j", 0.246, 0.114, 0.1211], ["O", "4g", 0, 0.1232, 0], ["O", "4i", 0.0401, 0, 0.7704], ["O", "4i", 0.1576, 0, 0.4491], ["O", "4i", 0.2695, 0, 0.1503], ["O", "8j", 0.0589, 0.1379, 0.3404], ["O", "8j", 0.0774, 0.1877, 0.7714], ["O", "8j", 0.1778, 0.1803, 0.5722], ["O", "8j", 0.1827, 0.3184, 0.8162], ["O", "8j", 0.185, 0.1423, 0.2366], ["O", "8j", 0.2123, 0.1328, 0.9125]], "relaxed_in": "r²SCAN", "starting_structure": "a measured one from the Crystallography Open Database"}, "values": {"band_gap_eV": 7.65, "gap_type": "direct", "valence_top_at": "Γ", "conduction_bottom_at": "Γ", "least_direct_gap_eV": 7.65, "band_gap_with_spin_orbit_eV": 7.65}, "measured": ["Measured on SiO2 (α-quartz, P3121): band gap 8.9 eV.", "Measured on SiO2 (phase not stated): band gap 9.0 eV (300 K).", "Measured on SiO2 (phase not stated): band gap 9.0 eV (indirect).", "Measured on SiO2 (P42/mnm): optical gap 8.75 eV (single crystal, 290 K, optical absorption threshold)."], "ground_state": {"method": "r²SCAN", "program": "dft", "energy_above_hull_meV_per_atom": 20, "band_gap_eV": 6.6, "magnetic_order": "none"}, "notes_on_the_results": {"notes": ["Spin–orbit coupling doesn't change the gap in r²SCAN on this structure, and so is taken not to change HSE06's.", "The remaining notes are on the crystal's structure and ground state.", "The crystal lies 20 meV per atom above another structure of this formula, a measured one (COD 9005017) in space group P3_221."], "on_the_method": {"known_error": "In our tests on 19 crystals other than halides to which it gave over 6 eV, HSE06 missed the measured gap, mostly an edge of absorption, by 0.65 eV on average, and was usually too narrow."}}, "run_times": {"this_property": ["HSE06 single point with band energies (48 atoms, 9 k-points, bands at 5 k-points): 26 s on 32 vCPUs (AMD EPYC).", "r²SCAN+SOC single point with band energies (48 atoms, 12 k-points, with a search for the band edges over many further k-points): 41 s on 16 vCPUs (AMD EPYC).", "Together these used 25 vCPU-minutes.", "Of these, the runs added for a study of the band edges with spin–orbit coupling (methods run: r²SCAN+SOC) used 11 vCPU-minutes.", "A calculation may also rest on runs that weren't added for it."]}}